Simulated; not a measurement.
{"what": "The passage of one Ru atom through monolayer 1H-TaS₂ with two S vacancies, one in each face and as close as they can be.", "series": ["Metals through monolayer 1H-TaS₂ with two S vacancies, one in each face and as close as they can be (the metal changes)", "Ru through openings in monolayer 1H-TaS₂ (the opening changes)", "Ru through sheets with two chalcogen vacancies, one in each face and as close as they can be (the sheet changes)"], "method": "Plane-wave PAW DFT in our DFT code, with a smooth cutoff about 450 eV, Gaussian smearing of 0.1 eV, a dipole correction and a search for lower electronic states at each minimum and top. Structures, and every value that names no other method, are from rev-vdW-DF2 on a shifted 2×2 k-mesh, at its own lattice constant. The values of r²SCAN+rVV10, RPBE are single points at those structures, and not their own minima or saddles. RPBE has no dispersion. In our tests r²SCAN+rVV10 made cells of this sheet magnetic with no guest, which is probably false and makes that method's values noisy. Each value under energies includes the change that rev-vdW-DF2 gave on a shifted 4×4 k-mesh. The periodic cell is neutral, with one guest, and the sheet free-standing, with no substrate, metal film or field. Energies are static, with no zero-point or thermal terms, and with collinear spin and no spin–orbit coupling.", "search": "The learned potential PET-MAD-S 1.6 proposed the structures: it dropped the atom on up to ten spots of each face (or of one, where they're alike) and put it at 16 random places in the sheet, all within 2.5 Å of the defect's middle, and relaxed 14 ways through, of which 1 had its minima relaxed in DFT. The minima and tops given here were then relaxed in rev-vdW-DF2, with every atom free and the cell fixed, the tops by a climbing elastic band. The atom was also dropped into the widest channel, and straight over the potential's best landing, in rev-vdW-DF2 itself. The path is the lowest over all those hops, which may be joined through copies by symmetry. Hops that looked far lower than the highest weren't climbed. No path was tried on which the atom stays behind in place of one of the sheet's, so a lower route may exist.", "lab_check": "The barriers are unchecked, as we found no measured one for a metal's passage through a known opening. Against related measurements, mostly on supported sheets or bulk crystals, r²SCAN+rVV10 missed two of our marks. Taking a top under the free atom's energy plus 0.3 eV as passable, it gave 4 of 5 reported outcomes (3 of them inferred with DFT's help), but not the only one that was blocked, Au at bilayer silica. For K on graphene it gave a binding 46% (0.46 eV) stronger, and a height just over 7% lower, than those on graphite, against marks of 25% and 7%. It met our marks on 6 bond lengths in graphene's holes (1.2% off on average; 4 are EXAFS fits of N-doped carbon powders) and on adatoms' sites and magnetism (5 of 6 right, but not Co's site).", "known_errors": "The search can miss a lower path or minimum. A second one, with other random starts and twice the effort, moved 5 of 58 random cases' barriers by over 0.1 eV: one down by 0.4 eV (53%), and four up by 8 to 14%. Another learned potential led DFT to a barrier over 0.1 eV lower in 2 of 27 (by 4 to 5%), and to such a deeper minimum in 1 of 28 (by 7% of its binding). Cells about twice as large moved 10 barriers by 0.05 eV on average (1.5% of their mean, but 45% of the smallest), and their binding energies by up to 7%, though the cases that depend most on the k-mesh weren't among them. In 4 cases VASP, on the same structures, differed by up to 0.02 eV in the barrier (at most 8%) and up to 0.13 eV in the binding energy (29% of that one).", "definitions": "A minimum counts if the guest has pulled none of the sheet's atoms from its place and lies within 3.3 Å of the defect's axis, or else only where no other was found. A landing is the lowest such one that an atom dropped from that side relaxed into, which can lie within the sheet, or at which the proposed paths stopped at over 2.1 Å from the middle on that side, if the way from there has the same top. A barrier is the path's top over that landing, so it leaves out the energy to get away again afterwards. The binding energy is the free atom's and the empty sheet's, less that of the deepest minimum that counts, which needn't lie on the path. A height is over the sheet's middle plane, as that lies about the atom. The solid metal is hcp Ru.", "empty_sheet": {"cell": "Ta16S30", "unstrained_lattice_constant_A": 3.325, "faces_are_alike": true, "widest_straight_channel_radius_to_the_nuclei_A": 1.89, "cell_moment_muB": {"rev-vdW-DF2": 0.0, "r²SCAN+rVV10": 0.36, "RPBE": 0.0}, "work_function_of_the_upper_face_eV": 5.96, "about": "This is the lowest form that was found from starts near the plain cut. One whose atoms have hopped to other sites could be lower.", "largest_move_as_the_opening_relaxed_A": 0.08}, "free_atom_moment_muB": {"rev-vdW-DF2": 4.0, "r²SCAN+rVV10": 4.0, "RPBE": 4.0}, "energies": {"barrier_from_above_eV": {"rev-vdW-DF2": 2.09, "r²SCAN+rVV10": 2.19, "RPBE": 2.29}, "binding_energy_eV": {"rev-vdW-DF2": 7.36, "r²SCAN+rVV10": 6.96, "RPBE": 6.07}, "top_over_the_free_atom_eV": {"rev-vdW-DF2": -5.27, "r²SCAN+rVV10": -4.78, "RPBE": -3.78}, "deepest_minimum_over_the_solid_metal_eV": {"rev-vdW-DF2": -0.2}, "top_over_the_solid_metal_eV": {"rev-vdW-DF2": 1.89}, "deepest_minimum_over_an_adatom_on_the_perfect_sheet_eV": {"rev-vdW-DF2": -2.06, "r²SCAN+rVV10": -2.53, "RPBE": -1.97}, "top_over_an_adatom_on_the_perfect_sheet_eV": {"rev-vdW-DF2": 0.03, "r²SCAN+rVV10": -0.34, "RPBE": 0.32}}, "agreement": {"barrier_from_above": "The 3 functionals span 0.20 eV (10% of rev-vdW-DF2's value), and agree on the sign.", "binding_energy": "The 3 functionals span 1.29 eV (18% of rev-vdW-DF2's value), and agree on the sign.", "top_over_the_free_atom": "The 3 functionals span 1.49 eV (28% of rev-vdW-DF2's value), and agree on the sign."}, "rates": {"about": "log₁₀ of the passages a second of an atom at the upper landing, by Arrhenius's law with an assumed, and not calculated, attempt frequency of 10¹³ per second. It leaves out getting away on the far side, and the atom's leaving by easier ways.", "at_100_C": {"rev-vdW-DF2": -15.2, "r²SCAN+rVV10": -16.6, "RPBE": -17.9, "spread_in_decades": 2.7}, "at_400_C": {"rev-vdW-DF2": -2.6, "r²SCAN+rVV10": -3.4, "RPBE": -4.1, "spread_in_decades": 1.5}}, "landing_from_above": {"height_A": 1.19, "nearest_neighbours_A": {"Ta": [2.41, 2.41, 2.41]}, "guest_hirshfeld_moment_muB": 0.0, "guest_bader_charge_e": -0.73, "largest_move_of_a_sheet_atom_A": 0.23, "cell_moment_muB": {"rev-vdW-DF2": 0.0, "r²SCAN+rVV10": 0.16, "RPBE": 0.0}, "work_function_of_the_upper_face_eV": 5.8}, "top_of_the_path": {"height_A": -0.0, "nearest_neighbours_A": {"Ta": [2.35, 2.35, 2.36]}, "guest_hirshfeld_moment_muB": 0.31, "guest_bader_charge_e": -0.74, "largest_move_of_a_sheet_atom_A": 0.46, "cell_moment_muB": {"rev-vdW-DF2": 0.31, "r²SCAN+rVV10": 0.35, "RPBE": 0.67}, "work_function_of_the_upper_face_eV": 5.96, "energy_of_bending_the_sheet_alone_eV": 0.9}, "path": {"about": "From above to below, in rev-vdW-DF2, without the finer mesh. Energies count from the landing from above, and the images' include the smearing's entropy.", "steps": [{"minimum_eV": 0.0, "height_A": 1.19, "nearest_neighbours_A": {"Ta": [2.41, 2.41, 2.41]}}, {"hop": "climbed", "top_eV": 2.06, "images_height_A": [1.19, 1.07, 0.79, 0.43, -0.0, -0.43, -0.81, -1.08, -1.19], "images_eV": [0.0, 0.06, 0.43, 1.4, 2.07, 1.4, 0.4, 0.05, 0.0], "images_cell_moment_muB": [0, 0, 0, 0, 0, 0, 0, 0, 0]}, {"minimum_eV": 0.0, "height_A": -1.19, "nearest_neighbours_A": {"Ta": [2.41, 2.41, 2.41]}}], "crosses_this_far_from_the_axis_A": 0.0}, "structures": {"about": "Cartesian positions in Å, from rev-vdW-DF2, of the guest and of 24 of the sheet's atoms about its way.", "cell": [[13.302, 0.0, 0.0], [-6.651, 11.52, 0.0], [0.0, 0.0, 17.0]], "empty": ["Ta -1.70 0.98 0.00", "Ta -3.27 3.82 0.00", "S -1.63 2.81 1.59", "S -1.63 2.81 -1.59", "Ta 1.66 -4.81 0.00", "Ta 0.00 -1.87 0.00", "S 1.60 -2.83 1.56", "S 1.60 -2.83 -1.56", "Ta 1.62 0.94 0.00", "S 3.25 0.03 1.56", "S 3.25 0.03 -1.56", "Ta -0.02 3.83 0.00", "S 1.65 2.81 1.55", "S 1.65 2.81 -1.55", "Ta 3.28 -1.90 0.00", "Ta 4.99 0.97 0.00", "Ta 3.32 3.88 0.00", "Ta -4.94 0.92 0.00", "S -3.25 0.01 1.59", "S -3.25 0.01 -1.59", "Ta -1.70 -4.82 0.00", "Ta -3.33 -1.90 0.00", "S -1.61 -2.83 1.55", "S -1.61 -2.83 -1.55"], "landing_from_above": ["Ru -0.01 0.00 1.21", "Ta -1.82 1.05 0.02", "Ta -3.36 3.90 -0.03", "S -1.68 2.90 1.58", "S -1.62 2.88 -1.57", "Ta 1.72 -4.86 -0.02", "Ta 0.00 -2.10 0.03", "S 1.67 -2.91 1.59", "S 1.68 -2.84 -1.56", "Ta 1.82 1.05 0.04", "S 3.36 0.00 1.59", "S 3.30 -0.04 -1.56", "Ta 0.00 3.88 0.02", "S 1.68 2.90 1.59", "S 1.62 2.88 -1.56", "Ta 3.37 -1.95 0.02", "Ta 5.07 0.94 -0.02", "Ta 3.35 3.90 -0.02", "Ta -5.06 0.96 -0.03", "S -3.35 0.01 1.58", "S -3.31 -0.04 -1.57", "Ta -1.70 -4.85 -0.02", "Ta -3.37 -1.94 0.02", "S -1.68 -2.91 1.59", "S -1.68 -2.84 -1.56"], "top_of_the_path": ["Ru -0.03 0.02 0.00", "Ta -2.07 1.20 0.00", "Ta -3.39 3.90 0.00", "S -1.67 2.94 1.62", "S -1.67 2.94 -1.62", "Ta 1.69 -4.88 0.00", "Ta 0.02 -2.33 0.00", "S 1.72 -2.91 1.61", "S 1.72 -2.91 -1.61", "Ta 2.03 1.15 0.00", "S 3.38 -0.03 1.61", "S 3.38 -0.03 -1.61", "Ta -0.01 3.88 0.00", "S 1.66 2.93 1.60", "S 1.66 2.93 -1.60", "Ta 3.37 -1.95 0.00", "Ta 5.07 0.97 0.00", "Ta 3.37 3.88 0.00", "Ta -5.08 0.98 0.00", "S -3.39 -0.02 1.62", "S -3.39 -0.02 -1.62", "Ta -1.67 -4.85 0.00", "Ta -3.37 -1.93 0.00", "S -1.71 -2.90 1.60", "S -1.71 -2.90 -1.60"]}, "run_times": ["relaxation with rev-vdW-DF2 in our DFT code (3 atoms): 9 s on 8 vCPUs (AMD EPYC).", "starting structures, relaxed by the learned potential PET-MAD-S 1.6 (46 atoms): 27 s on 4 vCPUs (AMD EPYC).", "rev-vdW-DF2 relaxations in our DFT code, with searches for lower electronic states, 21 runs (46 to 47 atoms): 79 to 533 s each on 16 vCPUs (AMD EPYC, Intel Xeon).", "a search for resting places and paths, by the learned potential PET-MAD-S 1.6 (47 atoms): 620 s on 8 vCPUs (Intel Xeon).", "rev-vdW-DF2 climbing elastic band in our DFT code, with a search for lower electronic states at its top, 2 runs (47 atoms): 314 to 373 s each on 16 vCPUs (AMD EPYC).", "single points in our DFT code, with searches for lower electronic states, by rev-vdW-DF2, r²SCAN+rVV10, RPBE, 4 runs (1 to 47 atoms): 52 to 1,092 s each on 16 vCPUs (AMD EPYC).", "single points in our DFT code, with searches for lower electronic states, by rev-vdW-DF2 (46 atoms): 131 s on 16 vCPUs (AMD EPYC).", "rev-vdW-DF2 relaxation of the solid metal in our DFT code (2 atoms): 9 s on 8 vCPUs (AMD EPYC)."]}